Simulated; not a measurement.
{"property": "core-level binding energies and their shifts (XPS)", "surface": "β-Si₃N₄(0001) with 6.0 NH₂ and 6.0 NH per nm²", "species": "AlMeCl2 (dichloro(methyl)aluminium), adsorbed whole. Its Al is bonded to 1 N of the surface. It accepts 2 hydrogen bonds.", "structure_from": "r²SCAN+rVV10 in our DFT code relaxed it, after a search with a learned potential. It's the lowest structure found in which the adsorbate stays whole, and its reactions, which may lead lower, weren't searched for. In that functional it lies at -2.08 eV from the clean slab and the free adsorbate.", "series": ["Core levels after adsorption of the methylaluminium chlorides on β-Si₃N₄(0001) with 6.0 NH₂ and 6.0 NH per nm², changing the number of Cl", "Core levels after adsorption of compounds of Al on β-Si₃N₄(0001) with 6.0 NH₂ and 6.0 NH per nm², changing the ligands", "Core levels after adsorption of AlMeCl2 on the metals, nitrides and oxides that meet in selective deposition, changing the surface"], "slab": "The slab was cut from the bulk crystal, with five atomic planes. Its lowest layers are held at the bulk's places, and their cut bonds are capped with H. Its top was annealed with the learned potential PET-MAD-S 1.6, and r²SCAN+rVV10 then chose among several forms. Here its cell has 45 Si, 69 N, 48 H, Al, C and 2 Cl in all, on 1.50 nm², which makes 0.67 of the added species per nm². The crystal's own narrow channels run straight through the slab, to its held back.", "definition": "A binding energy is the energy that takes one electron out of that atom's core shell, with the other electrons relaxed and the nuclei held, as in the main line of an X-ray photoelectron spectrum (XPS). It counts from the clean face's vacuum level, with the substrate's own lines held where they are on the clean face, as spectra are aligned in practice. A measured spectrum counts from the sample's Fermi level, and so lies several eV lower, so it's the distances between the lines here, the substrate's included, that compare with one. A shift is this line less the other, so that a positive one is a higher binding energy. Its initial-state part is the change in the depth of the shell's Kohn–Sham level without a hole, and its final-state part is the rest, which is negative where the hole is better screened. Satellites, multiplets and vibrations are left out.", "method": "Plane-wave PAW DFT in VASP 6.6.1, in r²SCAN, HSE06 and PBEsol, all on that one structure, with a cutoff of 450 eV, real-space projectors, Gaussian smearing of 0.05 eV, the Γ point, and the Coulomb kernel cut off across the vacuum. The PAW files are Si_GW, N_GW, H, Al_GW, C and Cl_GW. Each energy is the difference of two self-consistent total energies, with and without the hole (ΔSCF). The hole is spherical and has no spin, and the rest of the core is frozen. The runs have no spin. The electron leaves the slab. Our own classical correction turns the thin slab, with a hole in every cell, into a thick solid with one hole. It treats the hole as a charge in a layered dielectric (after Komsa and Pasquarello, Phys. Rev. Lett. 110, 095505, 2013), whose permittivity is the slab's own answer to a field in r²SCAN. With a hole the bands' fillings are held, with few or no empty bands, so VASP's warnings of too few bands and of their order are expected. The energy is minimised until a step gains under 3 meV, or for at most 16 steps (twice, if those still gain over 30), in PBEsol from the ground state's orbitals, and then in each other functional from the last one's. That aims at the state which grows out of the ground state, though where the hole pulls an empty level down, electrons can drift into it. Charges are Bader's, from critic2, and count the hole's own. They're only a rough guide to a shift, since a hole makes its atom's basin swell, and the border between two atoms of one element moves easily. So a species' gain of Bader electrons overstates what the hole draws from the slab, most of all where its atom is bonded to the surface. A bond here is a distance within about 0.4 Å of the sum of two covalent radii.", "scale": "The calculation gives only differences, so each functional is made to match one measured line of each element, which no shift depends on: Al 2p3/2 at 72.7 eV from the Fermi level in aluminium (as given by Preobrajenski et al., 2021), with HSE06 made to match r²SCAN on AlCl3 gas instead; Cl 2p3/2 at 207.39 eV in HCl gas (as given by Beach, 1985); C 1s at 290.84 eV in CH4 gas (as given by Wang and Chong, 2025); N 1s at 405.52 eV in NH3 gas (as given by Jana and Herbert, 2023); Si 2p3/2 at 107.1 eV in SiH4 gas (our estimate from the 107.3 eV that Ozaki et al., 2016 give for Si 2p, which we take for the doublet's centre). ", "known_errors": "Our lab check was on OH, water and small molecules on oxides, half of them on TiO₂. r²SCAN missed 14 measured shifts between two lines of one element in one sample by 0.30 eV on average, or 11% of their mean size (HSE06 by 0.31 eV and PBEsol by 0.29 eV), and by 1.1 at most, and had the right sign in 14 of the 14 of 0.2 eV or more. It missed 4 distances between lines of unlike elements by 0.34 eV on average, or 0.16% (HSE06 by 0.26 eV and PBEsol by 0.53 eV), and by 0.5 at most. That met our own marks. It had no case like this one, with such a species on this sort of substrate, so these values' errors may be larger. The scale of Al is set in a metallic crystal, and carries over to other materials less well. On such scales r²SCAN's binding energies of gases were off from measurements by -0.1 to +0.1 eV for Sn, -1.2 to -0.3 eV for Ti, -1.1 to -0.3 eV for Cr, +0.3 to +0.4 eV for Fe and +0.2 to +0.9 eV for Co (at most 0.3%), and no other element was tested. A distance between such a line and another element's has that error too, and shifts between like compounds should be surer. On the molecules by which we chose the PAW files, r²SCAN's shifts differed on average from those of all-electron PySCF, whose whole core relaxes, by 0.15 eV for Al (6%; 6 molecules; 0.09 eV in the final-state part alone), 0.09 eV for Cl (3%; 7 molecules; 0.03 eV in the final-state part alone), 0.05 eV for C (1%; 10 molecules; 0.03 eV in the final-state part alone), 0.04 eV for N (1%; 8 molecules; 0.02 eV in the final-state part alone) and 0.18 eV for Si (7%; 6 molecules; 0.11 eV in the final-state part alone). In tests on a few insulators and semiconductors, a line moved by 0.03 eV on average and 0.16 at most with the holes twice as far apart, at the same coverage (21 holes, in PBEsol); by 0.03 eV on average and 0.10 at most with a thicker slab (9 holes, in PBEsol); by 0.01 eV on average and 0.08 at most with a finer k-mesh (15 holes, in PBEsol); by 0.03 eV on average and 0.13 at most with a cutoff of 600 eV and exact projectors (9 holes, in r²SCAN). Between our thin slabs of one compound, the distance of the substrate's own lines from each other varies by up to about 0.4 eV (0.7 in SrTiO₃). No shift of a surface species from a free molecule was checked against measurements, and such a one also has the error of the face's vacuum level. The lines are for this coverage, and include the field of the species in the other cells. In three PBEsol tests outside metals, a quarter of the coverage moved a line by 0.14 to 0.37 eV, or 14 to 27% of the species' change to the vacuum level. A line also depends on its structure: bonds 0.02 Å shorter moved one molecule's Hf 4f by 0.22 eV.", "substrate": {"about": "Its own lines are of a hole on one atom near the clean slab's middle, which is only 4 Å under its outermost atoms, moved by their initial-state shifts to the mean of that element's atoms there.", "binding_energy_eV": {"Si 2p3/2": {"r²SCAN": 104.67, "HSE06": 104.68, "PBEsol": 104.55}, "N 1s": {"r²SCAN": 400.42, "HSE06": 400.44, "PBEsol": 400.55}}, "standard_deviation_of_those_atoms'_levels_in_r²SCAN_eV": {"Si": 0.05, "N": 0.1}, "electronic_permittivity_in_the_slab's_middle_in_r²SCAN": 4.0, "change_of_the_vacuum_level_from_the_clean_face's_in_r²SCAN_eV": 1.22}, "lines": [{"line": "Al 2p3/2", "atom": "Al1", "which_is": "Al in AlMeCl2, bonded to C and 2 Cl, and to N of the surface", "atoms_like_it_with_itself": 1, "bond_lengths_ang": {"C": [1.95], "Cl": [2.15, 2.16], "surface N": [1.95]}, "height_over_the_clean_face's_outermost_heavy_atom_ang": 1.9, "binding_energy_eV": {"r²SCAN": 78.01, "HSE06": 77.94, "PBEsol": 77.82}, "shifts": [{"from": "free AlMeCl2's Al bonded to C and 2 Cl", "eV": {"r²SCAN": -3.53, "HSE06": -3.59, "PBEsol": -3.56}, "initial-state_part_in_r²SCAN_eV": -2.36, "final-state_part_in_r²SCAN_eV": -1.17}], "in_r²SCAN": {"bader_charge_without_and_with_the_hole_e": [2.36, 2.52], "species'_gain_of_bader_electrons_with_the_hole": 0.19, "correction_for_the_hole's_images_already_included_eV": 2.4}}, {"line": "Cl 2p3/2", "atom": "Cl2", "which_is": "Cl in AlMeCl2, bonded to Al", "atoms_like_it_with_itself": 2, "bond_lengths_ang": {"Al": [2.16]}, "hydrogen_bonds": ["accepted from N, 2.56 Å from the H"], "height_over_the_clean_face's_outermost_heavy_atom_ang": 2.4, "binding_energy_eV": {"r²SCAN": 202.92, "HSE06": 202.88, "PBEsol": 202.92}, "shifts": [{"from": "free AlMeCl2's Cl bonded to Al", "eV": {"r²SCAN": -2.98, "HSE06": -3.01, "PBEsol": -2.99}, "initial-state_part_in_r²SCAN_eV": -1.94, "final-state_part_in_r²SCAN_eV": -1.04}], "in_r²SCAN": {"bader_charge_without_and_with_the_hole_e": [-0.83, 0.0], "species'_gain_of_bader_electrons_with_the_hole": 0.09, "range_of_the_like_atoms'_initial-state_shifts_from_this_one_eV": [0.0, 0.06], "correction_for_the_hole's_images_already_included_eV": 2.44}}, {"line": "C 1s", "atom": "C3", "which_is": "C in AlMeCl2, bonded to 3 H and Al", "atoms_like_it_with_itself": 1, "bond_lengths_ang": {"H": [1.09, 1.09, 1.1], "Al": [1.95]}, "height_over_the_clean_face's_outermost_heavy_atom_ang": 2.6, "binding_energy_eV": {"r²SCAN": 287.42, "HSE06": 287.45, "PBEsol": 287.5}, "shifts": [{"from": "free AlMeCl2's C bonded to 3 H and Al", "eV": {"r²SCAN": -2.96, "HSE06": -2.97, "PBEsol": -2.97}, "initial-state_part_in_r²SCAN_eV": -2.02, "final-state_part_in_r²SCAN_eV": -0.94}], "in_r²SCAN": {"bader_charge_without_and_with_the_hole_e": [-0.72, -1.37], "species'_gain_of_bader_electrons_with_the_hole": 0.08, "correction_for_the_hole's_images_already_included_eV": 2.48}}, {"line": "N 1s", "atom": "N4", "which_is": "surface N bonded to 2 H and Si, and to Al of the species", "atoms_like_it_with_itself": 1, "bond_lengths_ang": {"H": [1.03, 1.04], "Si": [1.8], "species Al": [1.95]}, "hydrogen_bonds": ["donated to N, 1.86 Å from the H", "donated to N, 2.36 Å from the H"], "height_over_the_clean_face's_outermost_heavy_atom_ang": 0.0, "binding_energy_eV": {"r²SCAN": 402.93, "HSE06": 402.97, "PBEsol": 402.87}, "shifts": [{"from": "the substrate's own line", "eV": {"r²SCAN": 2.51, "HSE06": 2.53, "PBEsol": 2.32}, "initial-state_part_in_r²SCAN_eV": 1.8, "final-state_part_in_r²SCAN_eV": 0.71}], "in_r²SCAN": {"bader_charge_without_and_with_the_hole_e": [-1.76, -1.52], "correction_for_the_hole's_images_already_included_eV": 2.13}}], "agreement_of_the_functionals": {"shifts_whose_sign_they_agree_on": 4, "shifts_whose_sign_they_disagree_on": 0, "their_mean_span": "0.08 eV, or 3% of the shifts' mean size"}, "clean_face's_top_atoms'_binding_energies_in_r²SCAN_eV": ["N bonded to 2 H and Si, 0.0 Å deep: 402.16", "N bonded to H and 2 Si, 1.5 Å deep: 400.95", "N bonded to 3 Si, 1.2 Å deep: 400.59", "N bonded to 3 Si, 2.9 Å deep: 400.64"], "structure": {"about": "In Å, with z along the outward normal. The atoms with lines are numbered, and the rest of the species and the slab's nearest atoms follow.", "cell_ang": [[13.158, 0.0, 0.0], [-6.579, 11.395, 0.0], [0.0, 0.0, 23.0]], "atoms": ["Al1 0.00 0.00 0.00", "Cl2 -1.86 0.97 0.54", "C3 1.59 0.87 0.72", "N4 0.03 0.30 -1.92", "H 1.51 1.02 1.80", "H 1.74 1.86 0.27", "H 2.49 0.28 0.54", "Cl -0.08 -2.12 0.35", "H -0.47 1.19 -2.01", "H 1.00 0.55 -2.19", "Si -0.56 -0.64 -3.34", "H 4.17 1.05 -1.03", "H -2.11 -2.74 -1.06", "H -3.77 0.28 -1.02", "H 1.63 -2.71 -1.64", "H 2.79 3.95 -1.05", "N 2.00 1.59 -3.38", "H 1.73 2.35 -2.75", "H 3.94 -0.43 -1.75", "N -2.24 -0.85 -3.14", "N -0.01 0.16 -4.76", "N 0.16 -2.18 -3.35", "H -2.06 2.38 -2.52", "N 4.25 0.52 -1.89", "H -0.24 -2.81 -2.66", "N -2.26 1.87 -3.38", "N 2.30 4.22 -1.89", "Si 1.00 1.57 -4.77", "N -2.34 -3.27 -1.89", "N -4.28 0.45 -1.88", "N 2.32 -3.40 -1.87", "H -3.04 3.64 -1.45"]}, "run_times": ["the ground state of a slab in VASP, in PBEsol and then r²SCAN and then HSE06, with its answer to a field (166 atoms): 1,701 s on 16 vCPUs (Intel Xeon).", "a core hole of a slab in VASP, in PBEsol and then r²SCAN and then HSE06, 4 runs (166 atoms): 752 to 1,211 s each on 16 vCPUs (AMD EPYC)."]}